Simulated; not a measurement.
{"formula": "RbAgSe4", "space_group": "P2_12_12_1", "property": "electric field gradients and quadrupole couplings", "method": {"name": "r²SCAN+rVV10", "program": "dft", "known_error": "In our tests on 74 crystals, 83 quadrupole couplings of various elements lay typically 10% from the measured ones, and within 25% four times in five, though small ones can be far off."}, "notes": ["The gradients are for atoms at rest. Vzz is the tensor's principal value of largest size. A coupling is the size of eQVzz/h, for the isotope's tabulated quadrupole moment Q (Stone, IAEA, INDC(NDS)-0833, 2021). A site's number counts its element's sites in the structure's order.", "The remaining notes are on the crystal's structure and ground state.", "r²SCAN+rVV10 puts Cu's and Ag's filled d levels too high, so such a compound's gap is typically 0.6 to 1.1 eV too narrow, and can close."], "caution": "Some of these results are doubtful; see the notes after them.", "structure": {"cell": {"a": 5.765, "b": 8.852, "c": 13.274}, "sites": [["Rb", "4a", 0.1654, 0.055, 0.3388], ["Ag", "4a", 0.0353, 0.1349, 0.0661], ["Se", "4a", 0.0873, 0.5799, 0.9227], ["Se", "4a", 0.1301, 0.6825, 0.6153], ["Se", "4a", 0.135, 0.3626, 0.8168], ["Se", "4a", 0.1917, 0.8617, 0.1034]], "relaxed_in": "r²SCAN+rVV10", "starting_structure": "a measured one from the Crystallography Open Database"}, "values": {"sites": {"Rb": {"Vzz_1e21_V_per_m2": -2.43, "asymmetry": 0.54, "Vzz_axis": "at 59° to its shortest bond (to Se)", "isotope": "87Rb", "quadrupole_coupling_size_MHz": 7.84, "highest_NQR_line_MHz": 4.11}, "Ag": {"Vzz_1e21_V_per_m2": -4.78, "asymmetry": 0.97}, "Se1": {"Vzz_1e21_V_per_m2": -59.1, "asymmetry": 0.36}, "Se2": {"Vzz_1e21_V_per_m2": 52.1, "asymmetry": 0.1}, "Se3": {"Vzz_1e21_V_per_m2": -50.8, "asymmetry": 0.47}, "Se4": {"Vzz_1e21_V_per_m2": 50.9, "asymmetry": 0.34}}}, "ground_state": {"method": "r²SCAN+rVV10", "program": "dft", "energy_above_hull_meV_per_atom": 0, "magnetic_order": "none"}, "notes_on_the_results": {"notes": ["Where the asymmetry is near 1, Vzz's sign and axis say little."]}, "run_times": {"this_property": ["r²SCAN+rVV10 single point with electric field gradients (24 atoms, 60 k-points): 37 s on 16 vCPUs (AMD EPYC)."]}}